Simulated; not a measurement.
{"formula": "Ba2SrV2O8", "space_group": "R3m", "property": "spin–orbit splittings at the band edges", "method": {"name": "r²SCAN with spin–orbit coupling", "program": "dft", "known_error": "In our tests on 11 semiconductors with no atom heavier than tellurium, r²SCAN's split-off energies were typically 5% under the measured ones (in Carrier and Wei, arXiv:cond-mat/0403409), while its gaps are usually too narrow, and its spin splittings have had only one test against measurement (Sakano et al., arXiv:1205.3005)."}, "notes": ["The bands, and so the gap, were made self-consistent with spin–orbit coupling, with no atom moved.", "Coordinates of k are in the reciprocal axes of the conventional cell.", "The remaining notes are on the crystal's structure and ground state.", "In our tests on thirteen oxides of pentavalent V, the gap in r²SCAN was from 13% narrower than the measured one to 30% wider, and more often wider."], "structure": {"cell": {"a": 5.728, "c": 20.931}, "sites": [["Ba", "3a", 0, 0, 0], ["Ba", "3a", 0, 0, 0.2041], ["Sr", "3a", 0, 0, 0.4094], ["V", "3a", 0, 0, 0.6121], ["V", "3a", 0, 0, 0.7957], ["O", "3a", 0, 0, 0.5304], ["O", "3a", 0, 0, 0.8766], ["O", "9b", 0.1628, 0.8372, 0.7687], ["O", "9b", 0.1714, 0.8286, 0.3075]], "relaxed_in": "r²SCAN", "starting_structure": "a calculated one from the Materials Project"}, "values": {"r²SCAN_gap_without_the_coupling_eV": 4.15, "r²SCAN_gap_with_the_coupling_eV": 4.14, "valence_top_at": "zone-boundary point k = (0, 0, 1.5)", "conduction_bottom_at": "zone-boundary point k = (0.5, 0, 0.5)", "valence_spin_splitting_meV": 0, "valence_spin_splitting_coefficient_α_eV_Å": "under 0.05", "conduction_spin_splitting_meV": 0, "conduction_spin_splitting_coefficient_α_eV_Å": "under 0.05"}, "ground_state": {"method": "r²SCAN", "program": "dft", "energy_above_hull_meV_per_atom": 9, "magnetic_order": "none"}, "notes_on_the_results": {"notes": ["Without the coupling, neither edge is a threefold level that lies clear of the other bands, so no split-off energy is given.", "Spins at the valence edge: the band's two branches lie within 1 meV of each other. Near the zone-boundary point k = (0, 0, 1.5) they have no splitting that is linear in k, or one with a coefficient under 0.05 eV Å.", "Spins at the conduction edge: the band's two branches lie within 1 meV of each other. Near the zone-boundary point k = (0.5, 0, 0.5) they have no splitting that is linear in k, or one with a coefficient under 0.05 eV Å. The fit gives about 0.006, which is too small to be resolved here."]}, "run_times": {"this_property": ["r²SCAN+SOC single point with band energies (13 atoms, 4×4×4 k-mesh, with a search for the band edges over many further k-points): 25 s on 16 vCPUs (AMD EPYC)."]}}